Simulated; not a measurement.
{"formula": "MgCdTe2", "space_group": "P3m1", "property": "band gap", "method": {"name": "HSE06, without phonons or spin–orbit coupling, but for the values that name the coupling", "program": "dft", "known_error": "In our tests on 150 semiconductors to which it gave 1 to 4 eV, HSE06 missed the measured gap by 0.3 eV on average, and was up to about 1 eV too narrow in ionic ones."}, "notes": ["The change that spin–orbit coupling makes to the gap is from HSE06 made self-consistent with it.", "In our tests on 16 gaps under 4 eV, HSE06 with the coupling was 0.2 eV narrower than measured on average, and it can be 1 eV narrower in an ionic crystal."], "values": {"band_gap_eV": 2.22, "gap_type": "direct", "valence_top_at": "Γ", "conduction_bottom_at": "Γ", "least_direct_gap_eV": 2.22, "band_gap_with_spin_orbit_eV": 1.93, "least_direct_gap_with_spin_orbit_eV": 1.93}, "structure": {"cell": {"a": 4.584, "c": 7.483}, "sites": [["Mg", "1a", 0, 0, 0], ["Cd", "1b", "1/3", "2/3", 0.4951], ["Te", "1a", 0, 0, 0.6266], ["Te", "1b", "1/3", "2/3", 0.1175]], "relaxed_in": "r²SCAN+rVV10", "starting_structure": "a calculated one from the Alexandria database"}, "ground_state": {"method": "r²SCAN+rVV10", "program": "dft", "energy_above_hull_meV_per_atom": 4, "band_gap_eV": 1.85, "band_gap_with_spin_orbit_eV": 1.6, "magnetic_order": "none"}, "run_times": {"this_property": ["HSE06 single point with band energies (4 atoms, 75 k-points, bands at 1 k-point): 14 s on 16 vCPUs (AMD EPYC).", "HSE06 single point (4 atoms, 36 k-points): 6 s on 16 vCPUs (AMD EPYC).", "HSE06+SOC single point (4 atoms, 36 k-points): 18 s on 16 vCPUs (AMD EPYC).", "Together these used 10 vCPU-minutes."]}}